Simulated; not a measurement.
{"formula": "TiCrCo", "space_group": "Imma", "property": "magnetic ground state among collinear orders", "method": {"name": "r²SCAN", "program": "dft", "known_error": "On metals of V to Ni other than oxides and halides in our tests, it told rightly whether a magnet has a net moment or is an antiferromagnet in 82 of 96, made strong magnets' net moments 14% too large on average, and gave moments to 13 of 22 that have no magnetic order. Its competing phases and elements may have used any of our builds. Put on one zero, their energies agreed within 0.13 meV per atom in nine of ten, but about one magnetic run in fifty ended in another state."}, "notes": ["The moments are spins alone, and a site's is that within a sphere whose radius is about 0.4 of its atom's shortest bond.", "r²SCAN puts the magnetic metals Cr, Fe and Co too low in energy beside many of their compounds, so one that has been made can seem unstable, most of all where that element is among its competing phases.", "Plain r²SCAN's moments in the antiferromagnetic metals that we tested were about right where the measured ones are large, but 1 to 2 μB too high where those are about 2 μB or less. Plain r²SCAN also gives moments, small or large, to many metals that have no magnetic order."], "caution": "Some of these results are doubtful; see the notes after them.", "values": {"magnetic_order": "antiferromagnetic", "kind_of_order_is_decided_in_this_method": true, "net_moment_μB_per_formula_unit": 0.0, "site_moments_μB": {"Cr": [1.63, -1.63], "Co": [0.81, -0.81]}, "list_of_orders": [{"order": "the ground state's order (spins opposed in all of the Cr–Cr pairs at 2.30 Å and all of the Co–Co pairs at 2.45 Å)", "energy_meV_per_magnetic_atom": -36}, {"order": "parallel spins (0.4 μB on Ti and 1.0 μB on Cr)", "energy_meV_per_magnetic_atom": 0}, {"order": "spins opposed in all of the Co–Co pairs at 2.45 Å (no moment on Cr)", "energy_meV_per_magnetic_atom": 24}]}, "structure": {"cell": {"a": 4.609, "b": 4.902, "c": 6.866}, "sites": [["Ti", "4e", 0, 0.25, 0.6229], ["Cr", "4c", 0.25, 0.25, 0.25], ["Co", "4a", 0, 0, 0]], "relaxed_in": "r²SCAN", "starting_structure": "a calculated one from the Alexandria database"}, "ground_state": {"method": "r²SCAN", "program": "dft", "energy_above_hull_meV_per_atom": 214}, "notes_on_the_results": {"notes": ["By their coarse meshes of k-points, the list's energies can be several meV off.", "Spins are opposed in all of the Cr–Cr pairs at 2.30 Å and in half of the Co–Cr pairs at 2.40 Å. The spins form alternating (110) layers, 1.7 Å apart.", "This is the lowest state found from 31 collinear starts. The list's distances and energies, per Cr or Co atom, are from rougher runs with fewer k-points, on one structure close to the final one. With the two compared states relaxed and with the full k-points, this state lies 30 meV per Cr or Co atom below the state that parallel spins led to. Some spins of a parallel start turned over by themselves, so there is no relaxed parallel state to compare with.", "In its magnetic order, a distortion strains the crystal by up to 0.9%, which is averaged out in the structure that is given."]}}